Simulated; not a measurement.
{"material": "amorphous Nb₂O₅", "defect": "C in place of O", "method": "These results are calculated by density functional theory, in the hybrid HSE06 unless a key names another functional. The film is modelled by 6 periodic cells, with no surface, which were chosen from 8 for a low energy and a wide gap. First the learned potential PET-MAD-S 1.6 quenched them from the melt at about 60 K/ps, with springs to keep hot anions from pairing. r²SCAN then aged each by keeping whichever of over 100 local disturbances lowered it, and r²SCAN+rVV10 relaxed it to zero stress. Plain r²SCAN then relaxed its atoms once more. Each site is a random O atom of a cell. The film only relaxes about the defect, and isn't melted or annealed with it, so an impurity that was there during growth may be bonded otherwise. Our plane-wave PAW DFT code relaxed each charge at fixed volume and spin, first in r²SCAN (500 eV) from distorted starts and from the neighbouring charges' structures, and then in HSE06 (450 eV) from the best of those, at Γ. Spin–orbit coupling and zero-point motion are left out. Charged cells have Kumagai and Oba's correction, and vertical levels that of Gake et al., both in our own code, with the film's dielectric constants from perturbation theory in r²SCAN, at Γ in one to three of its cells.", "known_error": "In our tests, mostly on vacancies, H and main-group guests in oxides and nitrides, a site's thermodynamic level in HSE06 moved by 0.05 eV in VASP at the same structures (root mean square), by 0.2 in a cell four times as large, and by 0.2 with 60% more starts, which moved a mean of six sites by 0.1. Most hardly moved, and a few by 1 eV or more. Those starts moved HSE06's vertical levels by 0.4 eV, and formation energies in both HSE06 and r²SCAN by 0.2, apart from two sites in Si₃N₄. Where we compared them, HSE06's gaps of such cells lay from about 1.5 eV under measured ones (SiO₂ and AlN) to about 1 over (Nb₂O₅), so whether a level near an edge is in a real film's gap isn't settled.", "check_against_measurements": "In HSE06, eleven vertical levels in amorphous oxides were 0.9 eV from measured absorption, photoemission and detrapping energies (root mean square), which misses our bar of 0.6, though an absorption also has the attraction that these leave out. The error in a change was 1.2 eV, against 2.1 for predicting none. HSE06's thermodynamic levels in two silicate glasses failed against redox potentials in melts: under 80% of pairs were in order, and changes were worse than predicting none. A melt compensates each charge and these cells don't, and the errors follow the defect's charge, by about 1 eV for each unit.", "warnings": ["Some of these results are doubtful; see the notes after them."], "definitions": "A level is the Fermi level at which two relaxed charges are equal in energy, whatever barrier lies between them. A vertical level keeps the atoms of its first charge, and has no attraction between electron and hole. Each method's edges are its own highest filled and lowest empty levels of the same cell with nothing added. They can be tail states, and they and the film's own traps can lie on the miscoordinated atoms that a fast quench leaves. U is the level at which a charge gains an electron less that at which it loses one. It is given only at sites where every carrier is on or beside the defect, so its mean needn't be the difference of the mean levels. A carrier counts as spread if under about half of it lies in a sphere of 15 atoms' volume. So small a cell can't hold a shallow, hydrogen-like state. A state with no unpaired electron is spin-restricted. Each method has its own state of each charge, which is the lowest that it found, except that one with a spread carrier has to be 0.7 eV lower to count, and one with a carrier trapped elsewhere 0.5 eV. Charges that weren't tried can be lower, as the film itself can trap further carriers. A bond is any contact within 0.45 Å of the covalent radii's sum that no third atom bridges at over 80°. Formation energies have the Fermi level at the method's own valence edge, and exchange atoms with graphite and O₂ molecules. They leave out what the glass itself gained, where undoing the defect shows a gain. An atom's spin or share is that in its Voronoi cell.", "charges_tried": ["+2", "+1", "0", "−1", "−2"], "site": "2 of 6", "place_angstrom": [8.78, 7.67, 3.35], "bonds_of_the_O_that_was_there_in_r2scan": "Nb at 1.83, Nb at 1.96 Å", "the_host_cells_atoms_by_number_of_bonds_in_r2scan": {"Nb": {"4": 1, "5": 5, "6": 20, "7": 4}, "O": {"2": 50, "3": 23, "4": 2}}, "structure_before_relaxing_made_from_the_r2scan_host": {"lattice_angstrom": [[11.391, -0.51, 0.042], [-0.488, 11.584, 0.526], [0.043, 0.534, 10.915]], "positions_angstrom": {"Nb1": [5.26, 10.96, 2.83], "Nb2": [8.76, 9.0, 11.28], "Nb3": [1.95, 8.01, 8.81], "Nb4": [6.69, 5.4, 1.23], "Nb5": [4.83, 7.76, 6.17], "Nb6": [0.37, 0.76, 4.22], "Nb7": [-0.12, 10.13, 8.88], "Nb8": [10.24, 8.6, 3.94], "Nb9": [6.65, 6.08, 8.39], "Nb10": [3.52, 9.68, 0.13], "Nb11": [10.43, 5.07, 1.25], "Nb12": [1.67, 3.04, 1.54], "Nb13": [6.79, 10.19, 5.58], "Nb14": [8.67, 8.37, 7.57], "Nb15": [6.38, 10.34, 8.86], "Nb16": [2.92, 10.44, 4.98], "Nb17": [6.58, 2.56, 7.84], "Nb18": [9.64, 4.57, 8.52], "Nb19": [7.45, 6.84, 4.54], "Nb20": [3.63, 2.32, 9.85], "Nb21": [2.87, 5.06, 4.37], "Nb22": [8.82, 2.01, 4.93], "Nb23": [0.56, 8.46, 0.79], "Nb24": [5.5, 2.83, 3.35], "Nb25": [8.36, 11.47, 2.32], "Nb26": [11.1, 1.34, 9.71], "Nb27": [10.67, 5.27, 5.07], "Nb28": [3.59, 5.12, 7.64], "Nb29": [3.33, 1.75, 6.16], "Nb30": [3.07, 6.44, 1.17], "O31": [2.12, 3.67, 3.23], "O32": [10.57, 5.36, 3.07], "O33": [6.5, 6.59, 6.31], "O34": [5.41, 2.52, 9.53], "O35": [3.23, 4.17, 9.18], "O36": [8.13, 2.49, 6.68], "O37": [4.93, 9.71, 1.4], "O38": [3.04, 1.72, 8.12], "O39": [1.25, 2.47, 10.36], "O40": [4.11, 1.92, 4.41], "O41": [6.8, 0.62, 8.24], "O42": [-0.38, 12.03, 8.93], "O43": [7.72, 4.2, 8.6], "O44": [3.11, 11.46, 6.59], "O45": [9.39, 8.85, 9.34], "O46": [6.4, 5.88, 10.19], "O47": [10.06, 7.05, 0.84], "O48": [3.05, 3.86, 6.32], "O49": [1.02, 10.76, 4.89], "O50": [2.6, 4.69, 0.88], "O51": [3.16, 7.76, 10.23], "O52": [10.87, 7.31, 5.12], "O53": [7.07, 10.4, 3.59], "O54": [5.46, 1.19, 2.3], "O55": [9.95, 3.49, 4.77], "O56": [3.2, 8.7, 5.53], "O57": [7.1, 2.83, 4.18], "O58": [0.13, 9.07, 2.55], "O59": [0.27, 8.11, 9.55], "O60": [9.91, 10.48, 4.14], "O61": [1.52, 9.55, 7.83], "O62": [5.31, 2.24, 6.65], "O63": [1.63, 9.46, -0.65], "O64": [8.53, 4.79, 1.21], "O65": [10.33, 0.9, 5.34], "O66": [8.23, 8.64, 5.63], "O67": [2.51, 8.48, 1.42], "O68": [8.92, 9.64, 1.8], "O69": [7.43, 10.2, 10.33], "O70": [0.76, 1.55, 2.6], "O71": [7.28, 0.09, 0.97], "O72": [0.87, 6.56, 0.96], "O73": [1.09, 5.4, 5.1], "O74": [6.99, 8.11, 8.61], "O75": [4.61, 4.4, 3.96], "O76": [5.0, 10.75, 4.81], "O77": [10.25, 2.72, 8.81], "O78": [8.63, 6.44, 7.97], "O79": [8.7, 5.75, 5.27], "O80": [7.81, 10.2, 7.48], "O81": [2.1, 6.42, 7.87], "O82": [5.89, 3.76, 1.67], "O83": [7.66, 0.34, 5.22], "O84": [1.57, 1.62, 5.44], "O85": [11.38, 3.4, 1.16], "O86": [4.6, 9.93, 9.5], "O87": [5.85, 8.23, 4.63], "O88": [6.75, 5.88, 3.15], "O89": [10.29, 5.29, 10.01], "O90": [3.28, 10.69, 3.16], "O91": [3.26, 12.01, 11.03], "O92": [10.66, 4.99, 7.04], "O93": [3.22, 2.21, 0.83], "O94": [5.49, 4.56, 7.73], "O95": [4.72, 6.9, 8.0], "O96": [9.01, 1.27, 3.03], "O97": [2.77, 6.39, 3.11], "O98": [7.49, 7.8, 11.74], "O99": [4.89, 6.36, 1.27], "O100": [3.78, 6.2, 5.74], "O101": [10.0, 0.47, 0.26], "O102": [10.79, 9.83, 10.94], "O103": [10.41, 9.2, 7.25], "O104": [5.49, 9.49, 6.96], "C105": [8.78, 7.67, 3.35]}}, "gap_in_hse06_ev": 4.24, "gap_in_r2scan_ev": 3.14, "levels": [{"charges": "+2/+1", "above_valence_edge_in_hse06_ev": 3.57, "below_conduction_edge_in_hse06_ev": 0.67, "above_valence_edge_in_r2scan_ev": 2.86, "notes_on_hse06": ["Here a carrier lies mainly on the film's atoms beyond the defect's first neighbours at charge +1, in a trap that the film has anyway or that the defect made."]}, {"charges": "+1/0", "above_valence_edge_in_hse06_ev": 3.26, "below_conduction_edge_in_hse06_ev": 0.98, "above_valence_edge_in_r2scan_ev": 2.57, "notes_on_hse06": ["Here a carrier lies mainly on the film's atoms beyond the defect's first neighbours at charge +1 and 0, in a trap that the film has anyway or that the defect made."]}, {"charges": "0/−1", "above_valence_edge_in_hse06_ev": 4.05, "below_conduction_edge_in_hse06_ev": 0.19, "above_valence_edge_in_r2scan_ev": 3.08, "notes_on_hse06": ["Here a carrier lies mainly on the film's atoms beyond the defect's first neighbours at charge 0 and −1, in a trap that the film has anyway or that the defect made."]}, {"charges": "−1/−2", "above_valence_edge_in_hse06_ev": 4.16, "below_conduction_edge_in_hse06_ev": 0.08, "above_valence_edge_in_r2scan_ev": 3.1, "notes_on_hse06": ["Here a carrier lies mainly on the film's atoms beyond the defect's first neighbours at charge −1, in a trap that the film has anyway or that the defect made."]}, {"charges": "+2/0", "above_valence_edge_in_hse06_ev": 3.42, "below_conduction_edge_in_hse06_ev": 0.83, "above_valence_edge_in_r2scan_ev": 2.72, "notes_on_hse06": ["Here a carrier lies mainly on the film's atoms beyond the defect's first neighbours at charge 0, in a trap that the film has anyway or that the defect made."]}], "vertical_levels": [{"from_charge": "−2", "to_charge": "−1", "above_valence_edge_in_hse06_ev": 1.84, "below_conduction_edge_in_hse06_ev": 2.41}], "gained_by_the_glass_itself_in_r2scan_ev": 0.3, "states_in_hse06": [{"charge": "+2", "unpaired_electrons": 0, "carriers": "on or beside the defect", "lowest_of_the_charges_tried_at_fermi_levels": "below 3.42 eV", "formation_energy_in_r2scan_ev": 1.13, "correction_included_in_hse06_ev": 0.19, "bonds_of_the_added_C": "O at 1.33, O at 1.34, Nb at 2.09 Å", "new_bonds_between_anions": ["O53–C105 at 1.35 Å", "O68–C105 at 1.33 Å"], "other_minima": [{"uncorrected_energy_over_this_in_hse06_ev": 0.48, "unpaired_electrons": 0, "carriers": "some trapped elsewhere in the film"}, {"uncorrected_energy_over_this_in_hse06_ev": 0.75, "unpaired_electrons": 0}, {"uncorrected_energy_over_this_in_hse06_ev": 1.8, "unpaired_electrons": 0}], "unpaired_electrons_tried_in_either_method": [0, 2], "starts": {"HSE06": 4, "r²SCAN": 18}, "largest_force_ev_per_angstrom": 0.016, "relaxed_positions_of_atoms_that_moved_over_0.15_angstrom": {"Nb1": [5.51, 11.3, 2.64], "Nb2": [8.72, 8.88, 11.12], "Nb3": [2.1, 7.93, 8.82], "Nb6": [0.35, 0.95, 4.22], "Nb7": [-0.42, 9.88, 8.78], "Nb8": [10.65, 8.76, 4.34], "Nb9": [6.6, 5.97, 8.51], "Nb10": [3.37, 9.72, 0.18], "Nb12": [1.69, 3.21, 1.59], "Nb14": [8.3, 8.22, 7.47], "Nb16": [2.06, 9.5, 5.94], "Nb19": [7.65, 7.4, 4.34], "Nb20": [3.44, 2.21, 9.68], "Nb22": [8.71, 2.13, 5.02], "Nb25": [8.83, 11.63, 2.42], "Nb26": [10.99, 1.17, 9.44], "Nb29": [3.4, 1.48, 6.04], "Nb30": [3.14, 6.52, 1.34], "O31": [2.34, 3.68, 3.29], "O33": [6.84, 7.04, 6.39], "O34": [5.29, 2.42, 9.46], "O37": [4.63, 9.99, 1.67], "O38": [3.1, 1.54, 7.96], "O39": [1.26, 2.15, 9.65], "O42": [-0.75, 11.77, 8.75], "O43": [7.69, 4.07, 8.72], "O44": [2.87, 11.25, 6.35], "O45": [9.23, 8.52, 9.28], "O49": [0.56, 10.7, 5.07], "O50": [2.71, 4.78, 0.98], "O52": [12.08, 7.8, 5.29], "O53": [7.54, 10.21, 3.59], "O54": [5.17, 1.31, 2.04], "O55": [9.62, 3.8, 4.82], "O56": [3.21, 8.55, 7.33], "O57": [7.08, 2.63, 4.03], "O58": [-0.09, 8.95, 2.66], "O60": [10.01, 10.66, 3.78], "O61": [1.2, 9.55, 7.79], "O65": [10.4, 1.21, 5.27], "O66": [8.25, 8.99, 5.62], "O68": [8.58, 9.35, 1.94], "O70": [0.79, 1.72, 2.62], "O71": [7.58, 0.21, 1.18], "O74": [6.83, 8.08, 8.73], "O75": [4.74, 4.44, 4.07], "O76": [5.36, 11.05, 4.47], "O77": [10.16, 2.65, 8.7], "O78": [8.51, 6.3, 8.09], "O79": [9.68, 6.99, 4.86], "O80": [7.76, 10.15, 7.61], "O81": [2.1, 6.26, 8.12], "O83": [7.95, 0.34, 5.19], "O86": [4.64, 10.01, 9.71], "O87": [5.91, 8.43, 4.69], "O88": [7.22, 6.09, 3.13], "O90": [3.46, 8.84, 5.0], "O92": [10.48, 5.08, 6.96], "O93": [2.81, 2.19, 0.59], "O95": [4.83, 6.73, 7.97], "O96": [9.27, 1.47, 2.92], "O98": [7.45, 7.74, 11.59], "O99": [4.94, 6.45, 1.41], "O101": [10.25, 0.35, 0.26], "O102": [10.61, 9.71, 10.91], "O103": [10.17, 8.82, 7.18], "O104": [5.47, 9.67, 6.93], "C105": [8.03, 9.05, 3.11]}}, {"charge": "+1", "unpaired_electrons": 1, "carriers": "some trapped elsewhere in the film", "formation_energy_in_r2scan_ev": 3.99, "correction_included_in_hse06_ev": 0.18, "bonds_of_the_added_C": "O at 1.28, O at 1.29, Nb at 2.24 Å", "new_bonds_between_anions": ["O53–C105 at 1.29 Å", "O68–C105 at 1.28 Å"], "atoms_with_most_spin": [{"atom": "Nb19", "spin": 0.65, "from_the_added_atom_angstrom": 2.2, "bonds": "O at 1.80, O at 2.05, O at 2.12, O at 2.17, O at 2.21, C at 2.24 Å"}, {"atom": "C105", "spin": 0.1}], "trapped_pairs": [{"what": "a pair of electrons", "mainly_on": [{"atom": "Nb14", "share": 0.2, "from_the_added_atom_angstrom": 4.4, "bonds": "O at 2.01, O at 2.02, O at 2.03, O at 2.04, O at 2.08, O at 2.11, O at 2.15 Å"}, {"atom": "Nb5", "share": 0.2, "from_the_added_atom_angstrom": 4.7, "bonds": "O at 2.00, O at 2.00, O at 2.03, O at 2.10, O at 2.13, O at 2.15, O at 2.28 Å"}, {"atom": "Nb13", "share": 0.16, "from_the_added_atom_angstrom": 3.1, "bonds": "O at 1.89, O at 2.01, O at 2.02, O at 2.04, O at 2.12, O at 2.15, O at 2.21 Å"}]}], "other_minima": [{"uncorrected_energy_over_this_in_hse06_ev": 0.23, "unpaired_electrons": 1}, {"uncorrected_energy_over_this_in_hse06_ev": 1.09, "unpaired_electrons": 1}, {"uncorrected_energy_over_this_in_hse06_ev": 1.17, "unpaired_electrons": 1}, {"uncorrected_energy_over_this_in_hse06_ev": 1.37, "unpaired_electrons": 1, "carriers": "on or beside the defect"}, {"uncorrected_energy_over_this_in_hse06_ev": 1.49, "unpaired_electrons": 1, "carriers": "on or beside the defect"}], "unpaired_electrons_tried_in_either_method": [1, 3], "starts": {"HSE06": 8, "r²SCAN": 26}, "largest_force_ev_per_angstrom": 0.012, "relaxed_positions_of_atoms_that_moved_over_0.15_angstrom": {"Nb1": [5.4, 11.3, 2.69], "Nb2": [8.7, 8.81, 11.0], "Nb3": [2.1, 8.01, 8.7], "Nb5": [5.28, 7.96, 6.76], "Nb6": [0.34, 0.95, 4.18], "Nb7": [-0.43, 9.88, 8.71], "Nb8": [10.7, 8.71, 4.48], "Nb9": [6.64, 5.79, 8.5], "Nb10": [3.35, 9.71, 0.19], "Nb12": [1.78, 3.26, 1.67], "Nb14": [8.27, 8.18, 7.34], "Nb16": [2.2, 9.61, 5.78], "Nb19": [7.51, 7.24, 4.35], "Nb20": [3.46, 2.21, 9.75], "Nb21": [3.1, 5.25, 4.55], "Nb22": [8.67, 2.02, 4.99], "Nb25": [8.8, 11.6, 2.44], "Nb26": [11.0, 1.15, 9.47], "Nb29": [3.36, 1.54, 6.09], "Nb30": [3.16, 6.56, 1.26], "O31": [2.49, 3.76, 3.25], "O32": [10.64, 5.24, 2.98], "O33": [7.01, 6.74, 6.35], "O34": [5.3, 2.42, 9.46], "O37": [4.6, 9.97, 1.65], "O38": [3.05, 1.62, 7.99], "O39": [1.25, 2.11, 9.77], "O41": [6.98, 0.67, 8.35], "O42": [-0.75, 11.78, 8.75], "O43": [7.74, 4.01, 8.69], "O44": [2.89, 11.32, 6.43], "O45": [9.15, 8.51, 9.19], "O46": [6.36, 5.62, 10.25], "O49": [0.53, 10.72, 5.13], "O50": [2.69, 4.85, 0.88], "O51": [3.15, 8.01, 10.22], "O52": [12.08, 7.8, 5.28], "O53": [7.49, 10.09, 3.55], "O54": [5.07, 1.32, 2.08], "O55": [9.68, 3.74, 4.82], "O56": [3.27, 8.53, 7.12], "O57": [7.08, 2.59, 3.98], "O58": [-0.13, 8.96, 2.7], "O59": [0.37, 8.22, 9.57], "O60": [10.0, 10.64, 3.77], "O61": [1.24, 9.63, 7.83], "O62": [5.28, 1.99, 6.7], "O63": [1.5, 9.65, -0.38], "O65": [10.43, 1.23, 5.25], "O66": [8.42, 8.88, 5.45], "O68": [8.52, 9.25, 1.92], "O70": [0.85, 1.73, 2.61], "O71": [7.51, 0.2, 1.3], "O74": [6.56, 8.04, 8.42], "O75": [4.82, 4.49, 4.12], "O76": [5.42, 11.01, 4.48], "O78": [8.51, 6.29, 8.24], "O79": [9.66, 6.91, 4.76], "O81": [2.08, 6.3, 8.06], "O83": [8.08, 0.25, 5.12], "O86": [4.63, 10.11, 9.69], "O87": [5.89, 8.37, 4.89], "O88": [7.11, 6.01, 3.1], "O90": [3.16, 9.4, 4.4], "O92": [10.51, 5.11, 6.96], "O93": [2.91, 2.26, 0.63], "O94": [5.56, 4.38, 7.61], "O95": [4.8, 6.57, 8.16], "O96": [9.33, 1.48, 2.88], "O97": [2.94, 6.44, 3.15], "O98": [7.46, 7.63, 11.47], "O100": [3.94, 6.36, 5.83], "O101": [10.16, 0.29, 0.26], "O102": [10.53, 9.69, 10.88], "O103": [10.19, 8.83, 7.11], "O104": [5.37, 9.93, 7.03], "C105": [7.88, 8.99, 3.0]}}, {"charge": "0", "unpaired_electrons": 0, "carriers": "some trapped elsewhere in the film", "lowest_of_the_charges_tried_at_fermi_levels": "above 3.42 eV and below 4.05 eV", "formation_energy_in_r2scan_ev": 6.57, "bonds_of_the_added_C": "O at 1.33, O at 1.34, Nb at 2.10 Å", "new_bonds_between_anions": ["O53–C105 at 1.34 Å", "O68–C105 at 1.33 Å"], "trapped_pairs": [{"what": "a pair of electrons", "mainly_on": [{"atom": "Nb5", "share": 0.19, "from_the_added_atom_angstrom": 4.7, "bonds": "O at 2.00, O at 2.00, O at 2.04, O at 2.10, O at 2.13, O at 2.15, O at 2.30 Å"}, {"atom": "Nb14", "share": 0.18, "from_the_added_atom_angstrom": 4.4, "bonds": "O at 2.00, O at 2.01, O at 2.03, O at 2.04, O at 2.08, O at 2.12, O at 2.13 Å"}, {"atom": "Nb13", "share": 0.15, "from_the_added_atom_angstrom": 3.1, "bonds": "O at 1.90, O at 2.01, O at 2.02, O at 2.04, O at 2.09, O at 2.15, O at 2.19 Å"}]}], "other_minima": [{"uncorrected_energy_over_this_in_hse06_ev": 0.17, "unpaired_electrons": 0}, {"uncorrected_energy_over_this_in_hse06_ev": 1.25, "unpaired_electrons": 0, "carriers": "on or beside the defect"}, {"uncorrected_energy_over_this_in_hse06_ev": 1.32, "unpaired_electrons": 0, "carriers": "on or beside the defect"}], "unpaired_electrons_tried_in_either_method": [0, 2], "starts": {"HSE06": 6, "r²SCAN": 25}, "largest_force_ev_per_angstrom": 0.028, "relaxed_positions_of_atoms_that_moved_over_0.15_angstrom": {"Nb1": [5.44, 11.24, 2.71], "Nb2": [8.68, 8.84, 11.06], "Nb3": [2.11, 8.01, 8.7], "Nb5": [5.3, 7.97, 6.74], "Nb6": [0.34, 0.92, 4.18], "Nb7": [-0.43, 9.87, 8.74], "Nb8": [10.58, 8.7, 4.4], "Nb9": [6.64, 5.8, 8.52], "Nb10": [3.34, 9.71, 0.2], "Nb12": [1.77, 3.24, 1.67], "Nb14": [8.26, 8.2, 7.38], "Nb15": [6.33, 10.47, 8.89], "Nb16": [2.1, 9.5, 5.75], "Nb19": [7.64, 7.34, 4.31], "Nb20": [3.46, 2.2, 9.74], "Nb21": [3.13, 5.24, 4.55], "Nb22": [8.68, 2.04, 4.98], "Nb25": [8.78, 11.6, 2.42], "Nb26": [11.0, 1.17, 9.45], "Nb29": [3.36, 1.46, 6.08], "Nb30": [3.14, 6.55, 1.27], "O31": [2.47, 3.75, 3.25], "O33": [7.03, 6.79, 6.37], "O34": [5.28, 2.42, 9.45], "O36": [8.0, 2.59, 6.6], "O37": [4.6, 9.94, 1.67], "O38": [3.06, 1.58, 7.98], "O39": [1.25, 2.13, 9.76], "O41": [6.99, 0.7, 8.36], "O42": [-0.75, 11.79, 8.75], "O43": [7.73, 4.02, 8.71], "O44": [2.84, 11.27, 6.4], "O45": [9.13, 8.55, 9.23], "O46": [6.36, 5.65, 10.27], "O49": [0.47, 10.67, 5.11], "O50": [2.68, 4.84, 0.88], "O51": [3.15, 8.0, 10.23], "O52": [12.01, 7.75, 5.26], "O53": [7.52, 10.15, 3.58], "O54": [5.12, 1.27, 2.08], "O55": [9.75, 3.72, 4.84], "O56": [3.25, 8.52, 7.11], "O57": [7.08, 2.61, 3.98], "O58": [-0.15, 8.95, 2.66], "O60": [9.99, 10.64, 3.73], "O61": [1.23, 9.62, 7.84], "O62": [5.28, 1.96, 6.69], "O63": [1.5, 9.65, -0.39], "O65": [10.42, 1.18, 5.24], "O66": [8.45, 8.95, 5.53], "O68": [8.5, 9.31, 1.89], "O70": [0.85, 1.7, 2.6], "O71": [7.51, 0.19, 1.24], "O74": [6.54, 8.06, 8.44], "O75": [4.82, 4.47, 4.08], "O76": [5.4, 11.01, 4.51], "O78": [8.51, 6.3, 8.27], "O79": [9.64, 6.9, 4.84], "O81": [2.08, 6.3, 8.06], "O83": [8.03, 0.31, 5.18], "O86": [4.6, 10.14, 9.68], "O87": [5.94, 8.4, 4.9], "O88": [7.19, 6.05, 3.1], "O90": [3.11, 9.34, 4.4], "O92": [10.52, 5.1, 6.99], "O93": [2.92, 2.26, 0.63], "O94": [5.56, 4.38, 7.61], "O95": [4.8, 6.57, 8.14], "O96": [9.28, 1.47, 2.89], "O97": [2.91, 6.43, 3.15], "O98": [7.44, 7.64, 11.48], "O100": [3.96, 6.35, 5.81], "O101": [10.16, 0.31, 0.23], "O102": [10.54, 9.69, 10.88], "O103": [10.2, 8.8, 7.17], "O104": [5.36, 9.95, 7.04], "C105": [7.96, 9.0, 3.06]}}, {"charge": "−1", "unpaired_electrons": 1, "carriers": "some trapped elsewhere in the film", "lowest_of_the_charges_tried_at_fermi_levels": "above 4.05 eV and below 4.16 eV", "formation_energy_in_r2scan_ev": 9.64, "correction_included_in_hse06_ev": 0.06, "bonds_of_the_added_C": "O at 1.32, O at 1.35, Nb at 2.09 Å", "new_bonds_between_anions": ["O53–C105 at 1.35 Å", "O68–C105 at 1.32 Å"], "atoms_with_most_spin": [{"atom": "Nb17", "spin": 0.55, "from_the_added_atom_angstrom": 7.5, "bonds": "O at 1.80, O at 1.98, O at 2.02, O at 2.06, O at 2.12, O at 2.15 Å"}, {"atom": "Nb15", "spin": 0.1, "from_the_added_atom_angstrom": 5.4, "bonds": "O at 1.79, O at 1.84, O at 1.95, O at 1.98, O at 2.15, O at 2.45 Å"}], "trapped_pairs": [{"what": "a pair of electrons", "mainly_on": [{"atom": "Nb5", "share": 0.19, "from_the_added_atom_angstrom": 4.7, "bonds": "O at 1.99, O at 2.00, O at 2.04, O at 2.11, O at 2.13, O at 2.15, O at 2.29 Å"}, {"atom": "Nb14", "share": 0.18, "from_the_added_atom_angstrom": 4.4, "bonds": "O at 2.00, O at 2.01, O at 2.03, O at 2.04, O at 2.08, O at 2.12, O at 2.13 Å"}, {"atom": "Nb13", "share": 0.14, "from_the_added_atom_angstrom": 3.1, "bonds": "O at 1.89, O at 2.01, O at 2.02, O at 2.04, O at 2.11, O at 2.14, O at 2.20 Å"}]}], "other_minima": [{"uncorrected_energy_over_this_in_hse06_ev": 0.88, "unpaired_electrons": 1}, {"uncorrected_energy_over_this_in_hse06_ev": 0.96, "unpaired_electrons": 1, "carriers": "on or beside the defect"}], "unpaired_electrons_tried_in_either_method": [1], "starts": {"HSE06": 4, "r²SCAN": 18}, "largest_force_ev_per_angstrom": 0.02, "relaxed_positions_of_atoms_that_moved_over_0.15_angstrom": {"Nb1": [5.46, 11.23, 2.71], "Nb2": [8.69, 8.84, 11.05], "Nb3": [2.13, 8.01, 8.7], "Nb5": [5.31, 7.97, 6.74], "Nb6": [0.36, 0.92, 4.2], "Nb7": [-0.42, 9.86, 8.74], "Nb8": [10.58, 8.7, 4.41], "Nb9": [6.64, 5.8, 8.5], "Nb10": [3.34, 9.73, 0.2], "Nb12": [1.76, 3.23, 1.69], "Nb14": [8.27, 8.19, 7.37], "Nb16": [2.11, 9.5, 5.75], "Nb19": [7.64, 7.33, 4.3], "Nb20": [3.46, 2.22, 9.76], "Nb21": [3.15, 5.23, 4.55], "Nb25": [8.8, 11.59, 2.43], "Nb26": [10.99, 1.15, 9.46], "Nb29": [3.39, 1.45, 6.12], "Nb30": [3.14, 6.54, 1.27], "O31": [2.45, 3.76, 3.27], "O33": [7.04, 6.78, 6.36], "O34": [5.24, 2.44, 9.49], "O36": [8.06, 2.61, 6.59], "O37": [4.63, 9.92, 1.68], "O38": [3.02, 1.57, 8.0], "O39": [1.23, 2.13, 9.8], "O41": [7.02, 0.65, 8.35], "O42": [-0.72, 11.77, 8.75], "O43": [7.73, 4.01, 8.74], "O44": [2.85, 11.26, 6.41], "O45": [9.15, 8.53, 9.22], "O46": [6.35, 5.65, 10.26], "O49": [0.48, 10.67, 5.13], "O50": [2.69, 4.84, 0.9], "O51": [3.17, 7.98, 10.23], "O52": [12.02, 7.75, 5.26], "O53": [7.53, 10.14, 3.58], "O54": [5.13, 1.25, 2.09], "O55": [9.8, 3.7, 4.8], "O56": [3.27, 8.52, 7.1], "O57": [7.08, 2.6, 3.99], "O58": [-0.15, 8.94, 2.66], "O60": [10.0, 10.63, 3.73], "O61": [1.25, 9.62, 7.83], "O62": [5.26, 1.92, 6.73], "O63": [1.5, 9.62, -0.41], "O65": [10.45, 1.17, 5.26], "O66": [8.46, 8.93, 5.52], "O68": [8.51, 9.29, 1.89], "O70": [0.85, 1.69, 2.6], "O71": [7.52, 0.18, 1.26], "O74": [6.56, 8.05, 8.44], "O75": [4.82, 4.47, 4.05], "O76": [5.42, 11.0, 4.52], "O78": [8.51, 6.28, 8.26], "O79": [9.65, 6.89, 4.84], "O81": [2.1, 6.31, 8.04], "O83": [8.06, 0.3, 5.17], "O84": [1.66, 1.64, 5.32], "O86": [4.59, 10.16, 9.69], "O87": [5.95, 8.4, 4.89], "O88": [7.2, 6.04, 3.09], "O89": [10.38, 5.16, 9.99], "O90": [3.11, 9.36, 4.38], "O91": [3.14, 12.06, 11.14], "O92": [10.51, 5.07, 6.97], "O93": [2.93, 2.27, 0.66], "O94": [5.56, 4.42, 7.59], "O95": [4.8, 6.59, 8.15], "O96": [9.31, 1.47, 2.87], "O97": [2.92, 6.43, 3.15], "O98": [7.46, 7.63, 11.47], "O100": [3.99, 6.36, 5.8], "O101": [10.15, 0.28, 0.23], "O102": [10.55, 9.68, 10.88], "O103": [10.21, 8.79, 7.16], "O104": [5.38, 9.94, 7.03], "C105": [7.98, 8.98, 3.06]}}, {"charge": "−2", "unpaired_electrons": 0, "lowest_of_the_charges_tried_at_fermi_levels": "above 4.16 eV", "formation_energy_in_r2scan_ev": 12.74, "correction_included_in_hse06_ev": 0.12, "bonds_of_the_added_C": "Nb at 1.84, Nb at 1.96, Nb at 2.66 Å", "other_minima": [{"uncorrected_energy_over_this_in_hse06_ev": 0.28, "unpaired_electrons": 0, "carriers": "some trapped elsewhere in the film"}], "unpaired_electrons_tried_in_either_method": [0, 2], "starts": {"HSE06": 2, "r²SCAN": 12}, "largest_force_ev_per_angstrom": 0.038, "relaxed_positions_of_atoms_that_moved_over_0.15_angstrom": {"Nb2": [8.77, 8.92, 11.43], "Nb7": [-0.15, 10.09, 9.02], "Nb19": [7.58, 6.96, 4.36], "Nb23": [0.56, 8.45, 0.95], "O37": [4.88, 9.86, 1.39], "O42": [-0.45, 11.98, 9.08], "O60": [9.94, 10.6, 3.93], "O66": [8.37, 8.7, 5.66], "O68": [8.72, 9.89, 1.56], "O71": [7.21, 0.26, 1.01], "O101": [9.98, 0.66, 0.29], "C105": [8.81, 7.85, 3.12]}}], "notes_on_the_results": {"warnings": ["A later check found that this learned potential's quench tends to leave Nb₂O₅ too open. We haven't tested how that affects the defects."]}}